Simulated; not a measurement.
{"formula": "AgInAlSe4", "space_group": "I-4", "property": "Bader charges", "method": {"name": "r²SCAN+rVV10, with Bader's analysis of the density", "program": "our DFT code", "known_error": "In our tests on over 100 crystals, our DFT code's and VASP's mean charges of an element differed by 0.01 e in the median, and by about 0.3 e at most, in perchlorates, where our DFT code's match a calculation with all the electrons."}, "notes": ["A Bader charge is not an oxidation state: in a salt it's usually smaller, and in an alloy it also counts how the atoms share the space.", "Our own script averages the atoms' charges, and gives any maximum of the density on a bond between two like atoms of a non-metal or metalloid to those atoms.", "Electrons between the atoms, as in an electride, count as an atom's unless the density has a maximum there."], "caution": "The crystal's structure or ground state is in some doubt; see the notes after the results.", "structure": {"cell": {"a": 5.693, "c": 11.279}, "sites": [["Ag", "2a", 0, 0, 0], ["In", "2b", 0, 0, 0.5], ["Al", "2c", 0, 0.5, 0.25], ["Se", "8g", 0.2398, 0.2585, 0.8551]], "relaxed_in": "r²SCAN+rVV10", "starting_structure": "a calculated one from the Alexandria database"}, "values": {"mean_charges_e": {"Ag": 0.34, "In": 1.11, "Al": 2.2, "Se": -0.91}, "mean_basin_volumes_Å3": {"Ag": 22.3, "In": 20.8, "Al": 6.5, "Se": 33.3}}, "ground_state": {"method": "r²SCAN+rVV10", "program": "our DFT code", "energy_above_hull_meV_per_atom": 104, "magnetic_order": "ferromagnetic", "kind_of_order_is_decided_in_this_method": false}, "notes_on_the_results": {"notes": ["The remaining notes are on the crystal's structure and ground state.", "The magnetic order is undecided, since no order with opposed spins was tried. DFT often gives a metal weak moments that the real one lacks, so this one's may not be real."]}, "run_times": {"this_property": ["Our DFT code, r²SCAN+rVV10 single point with Bader charges (7 atoms, 432 k-points, spin-polarised): 49 s on 16 vCPUs (AMD EPYC)."]}}